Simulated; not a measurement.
{"formula": "PuIr2Si2", "space_group": "P4/nmm", "property": "electric field gradients and quadrupole couplings", "method": {"name": "r²SCAN", "program": "dft", "known_error": "These runs use the DFT code's usual PAW data, as the ground state did."}, "notes": ["The gradients are for atoms at rest. Vzz is the tensor's principal value of largest size. A coupling is the size of eQVzz/h, for the isotope's tabulated quadrupole moment Q (Stone, IAEA, INDC(NDS)-0833, 2021). A site's number counts its element's sites in the structure's order.", "Spin–orbit coupling is left out, which can move the gradients at and beside Pu and Ir. In our tests it moved some heavy elements' by next to nothing, and Bi's in Bi₂Se₃ by over half.", "The gradients are those of the magnetic state, whose order, uneven filling of the orbitals or slight distortion can give a site a gradient or an asymmetry that the structure's symmetry forbids. Where it makes a site's atoms differ, the largest is given. An NQR line leaves out the hyperfine field of that order, which would split it.", "The remaining notes are on the crystal's structure and ground state.", "A real form can lie above another if it is made at high pressure or temperature. DFT can also misrank two forms, as r²SCAN puts rutile above anatase, and hcp Co above bcc.", "A partly filled 5f shell has several states in r²SCAN, and a calculation can end in one that is up to 0.1 eV per atom above the lowest, with another gap and another ranking of the magnetic orders. In our tests, r²SCAN's volumes for metals with moments on plutonium ran from 6% too small to 10% too large.", "The ground state's moments on plutonium are the spins alone, without the orbital moments that spin–orbit coupling brings. The real moments on plutonium, and their order, may be quite different, and in many such metals they vanish.", "DFT can miss strong correlation in the 5f bands of plutonium, so the real states at the Fermi level may be quite different.", "r²SCAN can give a metal moments that are too large, or that the real one lacks, and can choose the wrong order."], "caution": "Some of these results are doubtful; see the notes after them.", "values": {"sites": {"Pu": {"Vzz_1e21_V_per_m2": null}, "Ir1": {"Vzz_1e21_V_per_m2": 5.28, "asymmetry": 0.09, "Vzz_axis": "along c", "isotope": "191Ir", "quadrupole_coupling_size_MHz": 104, "highest_NQR_line_MHz": 52.2}, "Ir2": {"Vzz_1e21_V_per_m2": 2.32, "asymmetry": 0.72, "Vzz_axis": "at right angles to c", "isotope": "191Ir", "quadrupole_coupling_size_MHz": 45.8, "highest_NQR_line_MHz": 24.8}, "Si1": {"Vzz_1e21_V_per_m2": -2.2, "asymmetry": 0.03}, "Si2": {"Vzz_1e21_V_per_m2": -1.9, "asymmetry": 0.02}}}, "structure": {"origin_choice": 2, "cell": {"a": 4.139, "c": 9.815}, "sites": [["Pu", "2c", 0.25, 0.25, 0.2558], ["Ir", "2a", 0.75, 0.25, 0], ["Ir", "2c", 0.25, 0.25, 0.627], ["Si", "2b", 0.75, 0.25, 0.5], ["Si", "2c", 0.25, 0.25, 0.8701]], "relaxed_in": "r²SCAN", "starting_structure": "a calculated one from the Materials Project"}, "ground_state": {"method": "r²SCAN", "program": "dft", "energy_above_hull_meV_per_atom": 34, "magnetic_order": "antiferromagnetic"}, "notes_on_the_results": {"notes": ["In 10²¹ V/m², Vzz comes out as +23.2 (asymmetry 0.30) at Pu. That isn't given as a value, since the f shell may be partly filled, and this calculation can't be relied on for which of its orbitals are filled.", "At Ir2, a coarser mesh of k-points changes the gradient by 6%.", "By Löwdin's projections in the DFT code, Ir1's d orbitals hold 8.04 electrons, and dxy + dx²−y² − (dxz + dyz)/2 − dz² is −0.17, with z along the axis of Vzz; Ir2's d orbitals hold 8.07 electrons, and dxy + dx²−y² − (dxz + dyz)/2 − dz² is +0.02, with z along the axis of Vzz. These counts move charge from anions to cations, so they compare only between sites with like neighbours, and to about 0.03 electron. A positive imbalance makes Vzz more positive, but uneven p orbitals, which aren't counted, often outweigh it.", "The gradient at Ir1 and Ir2 is less sure than the known error says.", "At Si1 and Si2, a coarser mesh of k-points may change the gradient by up to a quarter, or by 0.04 × 10²¹ V/m² where it is small.", "The remaining notes are on the crystal's structure and ground state.", "The crystal lies 34 meV per atom above another structure of this formula, one built by analogy with a form of UIr₂Si₂, in space group I4/mmm.", "In its magnetic order, a distortion strains the crystal by up to 0.3% and shifts atoms by up to 0.02 Å, which is averaged out in the structure that is given."]}, "run_times": {"this_property": ["r²SCAN single point with electric field gradients (20 atoms, 540 k-points, spin-polarised): 96 s on 16 vCPUs (Intel Xeon).", "r²SCAN single point with electric field gradients on a coarser k-mesh as a check (20 atoms, 252 k-points, spin-polarised): 4.1 min on 16 vCPUs (Intel Xeon).", "r²SCAN single point (20 atoms, 252 k-points, spin-polarised): 93 s on 16 vCPUs (AMD EPYC).", "Together these used 1.9 vCPU-hours."]}}